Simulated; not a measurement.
{"fragment": "C2H2", "formula": "C2H2", "face": "η₂-CuAl(001)", "about": "Part of a network of reactions for the thermal atomic layer deposition of CuAl on itself. The slab was cut from the crystal at rev-vdW-DF2's lattice (a = 12.064, b = 4.085, c = 6.914 Å), and is 11.3 Å thick, with its lowest 70% of atoms held and Al and Cu outermost. That cell is monoclinic, with β = 124.9°. In rev-vdW-DF2 it had the lowest surface energy of 43 endings of 6 low-index faces that aren't polar, each in its smallest cell, at chemical potentials midway between those of the film's equilibria with its two neighbouring solids. In rev-vdW-DF2's tests of this slab with Cl, CO and an adatom, a finer k-mesh than the energies' moved an energy of adsorption by up to 0.02 eV (1.6%), a wider cell (where the site was the same) by 0.01 eV (1.1%), and more held layers by 0.05 eV (3.6%), where the percentages are of those energies' mean size. The film is taken to be this form of the crystal, though it may grow in another, or be amorphous.", "method": "Plane-wave PAW DFT. rev-vdW-DF2 made the structures and vibrations, from starts that learned potentials proposed, and r²SCAN+rVV10, optB88-vdW and RPBE are single points on those structures. optB88-vdW is close kin to rev-vdW-DF2, so their agreement shows little, and RPBE has no dispersion, so it binds large fragments too weakly. A star marks what is adsorbed. Each fragment is alone in its cell on a clean face, where a film that grows is crowded and rough. Energies are electronic, with no zero-point energy unless they say so. The slab is Al60Cu55, with its lowest 80 atoms held, in a cell of 1.23 nm² by 27.5 Å, with a dipole correction. Its k-mesh is 2×2 shifted for structures and 3×3 shifted for energies, which are extrapolated from a Gaussian smearing of 0.2 eV. Each energy had a search for lower electronic states. rev-vdW-DF2's also tested for a magnet, and the other methods have spin only where it found one. Free molecules and solids were relaxed in rev-vdW-DF2 too, in cells and meshes of their own, and each method has one cutoff for them and the slab. Atoms count as bonded within 1.22 times the sum of their covalent radii plus 0.1 Å, and hollows of different stacking aren't told apart. Wavenumbers are with the slab held still, so by the reduced mass the stretch of a bond to one of its atoms is too low, by up to about half where that atom is much the lighter.", "search": "The learned potential PET-MAD relaxed 40 starts, which were made by docking it at random sites. It then tried 16 changes to the lowest. Another learned potential relaxed 96 more starts. DFT relaxed 5 of the proposed structures.", "known_errors": ["Against 9 binding energies of H, O and small molecules on Ru, Rh and Ir, derived from measurements, the mean absolute error was 0.33 eV (29% of the mean size) in rev-vdW-DF2, 0.49 (43%) in r²SCAN+rVV10, 0.33 (29%) in optB88-vdW and 0.29 (25%) in RPBE. In rev-vdW-DF2, all of them were too strong. RPBE's error is mostly that of NH₃ and two alkanes, which it binds too weakly or not at all. In rev-vdW-DF2, 7 differences between them of over 0.2 eV (0.61 on average) were 25% off, and 100% had the right sign. So rev-vdW-DF2 missed our pass mark (0.2 eV and 25%, with differences under 50% off and 85% right in sign). Trends between faces are barely tested. No measured case had a halogen, a precursor or a large ligand, or was on Mo or a compound.", "A random 75 early fragments were searched again, about three times as hard and from another seed. In rev-vdW-DF2 that found a state over 0.1 eV lower (3% of a mean formation energy) in 6 of them, by at most 0.8 eV. The larger ones among them had had about 50 to 65 starts on PET-MAD, where later ones have 112."], "adsorption_energy_eV": {"reaction": "C2H2(g) → C2H2*", "rev-vdW-DF2": -2.06, "r²SCAN+rVV10": -2.07, "optB88-vdW": -2.17, "RPBE": -1.59, "range": "0.58 eV, 29% of their mean size (0.11 eV without RPBE)", "signs": "agree"}, "formation_energy_eV": {"reaction": "2 CH4(g) → C2H2* + 3 H2(g)", "rev-vdW-DF2": 2.45, "r²SCAN+rVV10": 2.84, "optB88-vdW": 2.26, "RPBE": 2.95, "range": "0.69 eV, 26% of their mean size (0.58 eV without RPBE)", "signs": "agree"}, "desorption": {"about": "Whole, by detailed balance with an ideal gas, assuming that every collision sticks with no barrier, on 15 sites a nm². It may react sooner. The adsorbate's atoms vibrate harmonically on a rigid slab, with imaginary modes and those under 50 cm⁻¹ raised to that, which understates the entropy of what is loosely bound.", "°C": [200, 300, 400], "rev-vdW-DF2_zero_point_change_on_adsorbing_eV": 0.08, "free_energy_of_adsorption_at_10_Pa_eV": {"rev-vdW-DF2": [-0.84, -0.59, -0.34], "r²SCAN+rVV10": [-0.85, -0.6, -0.35], "optB88-vdW": [-0.95, -0.7, -0.45], "RPBE": [-0.37, -0.12, 0.13]}, "log10_rate_constant_per_s": {"rev-vdW-DF2": [-4.7, -1.0, 1.6], "r²SCAN+rVV10": [-4.9, -1.1, 1.5], "optB88-vdW": [-5.9, -2.0, 0.7], "RPBE": [0.3, 3.1, 5.1], "range": [6.2, 5.1, 4.4], "range_without_RPBE": [1.2, 1.0, 0.9]}}, "in_rev-vdW-DF2": {"bonded": "C to 1 Al (×2)", "bonds_to_the_slab_Å": {"C1–Al(s)": [2.0], "C3–Al(s)": [2.0]}, "own_bonds_Å": {"C1–H2": 1.1, "C1–C3": 1.35, "C3–H4": 1.1}, "bader_charge_e": -1.4, "bader_charges_e": {"C1": -0.7, "H2": 0.0, "C3": -0.7, "H4": 0.0}, "work_function_eV": {"clean": 4.09, "with_it": 4.3}, "largest_move_of_a_slab_atom_Å": 0.54, "wavenumbers_cm-1": "101 273 279 431 527 554 943 1032 1206 1432 2918 2949", "poses_and_their_eV_above_it_on_the_structures_mesh": [["C to 1 Al (×2)", 0.0], ["C to 1 Al and 1 Cu (×2)", 0.09], ["C to 2 Al (×2)", 0.1], ["C to 1 Al and 1 Cu (×2)", 0.19], ["C to 2 Al; C to 1 Al and 1 Cu", 0.3]], "structure_Å": "C1 0.00 0.00 1.99; H2 0.50 0.19 2.96; C3 -1.26 -0.49 2.01; H4 -1.75 -0.70 2.98; Al(s) 0.91 0.46 0.27; Al(s) -2.21 -0.95 0.31"}, "run_times": ["a search for a fragment's poses with the learned potential PET-MAD (119 atoms): 329 s on 16 vCPUs (Intel Xeon).", "relaxations with a learned potential, and not DFT (119 atoms): 23 s on one shared H100.", "rev-vdW-DF2 relaxation of a slab, 6 runs (115 to 119 atoms): 90 to 164 s each on 16 vCPUs (AMD EPYC, Intel Xeon).", "rev-vdW-DF2 single point on a slab, with a search for lower electronic states, 4 runs (115 to 119 atoms): 61 to 696 s each on 16 vCPUs (AMD EPYC, Intel Xeon).", "r²SCAN+rVV10 single point on a slab, with a search for lower electronic states, 2 runs (115 to 119 atoms): 171 to 280 s each on 16 vCPUs (AMD EPYC).", "optB88-vdW single point on a slab, with a search for lower electronic states, 2 runs (115 to 119 atoms): 90 to 266 s each on 16 vCPUs (Intel Xeon).", "RPBE single point on a slab, with a search for lower electronic states, 2 runs (115 to 119 atoms): 43 to 52 s each on 16 vCPUs (AMD EPYC).", "rev-vdW-DF2 force constants of an adsorbate by finite differences in the DFT code (119 atoms): 699 s on 16 vCPUs (AMD EPYC)."]}